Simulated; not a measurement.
{"formula": "Li3Y2NpSe6", "space_group": "C2/m", "property": "orbital make-up of the electronic states", "method": {"name": "r²SCAN, with Löwdin's projections of the states", "program": "our DFT code", "known_error": "In our tests on 61 crystals, our DFT code and VASP agreed within 0.05 eV on a centre and 1 point on a share nine times in ten, but another choice of orbitals often changes a share by 10 to 60% of itself, and typically moves a centre by 0.1 eV, or by 0.3 for an early metal's d and 0.7 for a metal's p."}, "notes": ["Our DFT code projects the states on free atoms' orbitals, made orthogonal by Löwdin's method, and our own script averages over energy, so counts and shares are approximate.", "A shell's centre is the mean energy of the middle 80% of its filled states, over all its element's atoms, and its marks are the means around their 10% and 90% points. Its count includes its share of the bonds, so a formally empty shell has one too.", "In reality the 5f states of Np are much changed by spin–orbit coupling and by correlation, which are left out, so their figures are only a rough guide.", "The shares of the highest filled and the lowest empty state are means over any states that are degenerate with them. Those within 0.3 eV can differ, since a flatter band nearby can outweigh that state.", "The rest of the states lies in shells that aren't named, such as most elements' outer s, or in no orbital, as between the atoms. Most metals' empty p shells aren't projected on, so their neighbours' counts and shares take in part of that weight.", "The d shells of Y and Np are wide enough to take in part of the neighbours' states, so their weight in the filled states can be too high.", "These states are calculated without spin–orbit coupling, which would split Se 4p.", "The remaining notes are on the crystal's structure and ground state.", "A partly filled 5f shell has several states in r²SCAN, and a calculation can end in one that is up to 0.1 eV per atom above the lowest, with another gap and another ranking of the magnetic orders.", "The ground state's moments on neptunium are the spins alone, without the orbital moments that spin–orbit coupling brings. The real moments on neptunium, and their order, may be quite different, or they may vanish.", "r²SCAN puts the filled 5f levels of neptunium too high and the empty ones too low, so the real gap may be much wider than r²SCAN's.", "With spin–orbit coupling a gap in r²SCAN is usually too narrow, so it needn't be nearer the real one than the gap without.", "r²SCAN can choose the wrong magnetic order, or give one to a crystal that really has none."], "caution": "The crystal's structure or ground state is in some doubt; see the notes after the results.", "values": {"filled_shells": {"Y 4d": {"electrons_per_atom": 1.8, "centre_eV": null, "lower_mark_eV": null, "upper_mark_eV": -1.9}, "Np 6d": {"electrons_per_atom": 2.0, "centre_eV": null, "lower_mark_eV": null, "upper_mark_eV": -2.2}, "Np 5f": {"electrons_per_atom": 4.2, "centre_eV": -0.47, "lower_mark_eV": -2.0, "upper_mark_eV": -0.2}, "Se 4p": {"electrons_per_atom": 4.8, "centre_eV": -2.78, "lower_mark_eV": -4.0, "upper_mark_eV": -1.7}}, "shares_within_0.3_eV_of_the_valence_band_top_percent": {"Np 5f": 80, "Se 4p": 15, "Y 4d": 4, "the rest": 1}, "shares_within_0.3_eV_of_the_conduction_band_bottom_percent": {"Y 4d": 51, "Np 6d": 28, "Se 4p": 9, "Np 5f": 3, "the rest": 8}, "shares_of_the_highest_filled_state_percent": {"Np 5f": 63, "Se 4p": 34, "Y 4d": 2, "the rest": 1}, "shares_of_the_lowest_empty_state_percent": {"Y 4d": 54, "Np 6d": 31, "Se 4p": 8, "the rest": 8}, "other_spins_edge_below_the_valence_band_top_eV": 1.09, "other_spins_edge_above_the_conduction_band_bottom_eV": 0.2, "top_and_bottom_have_opposite_spins": false}, "structure": {"cell": {"a": 7.118, "b": 12.334, "c": 6.904, "beta": 110.07}, "sites": [["Li", "2a", 0, 0, 0], ["Li", "4g", 0, 0.3304, 0], ["Y", "4h", 0, 0.1664, 0.5], ["Np", "2d", 0, 0.5, 0.5], ["Se", "4i", 0.2441, 0, 0.7537], ["Se", "8j", 0.2457, 0.1702, 0.2473]], "relaxed_in": "r²SCAN", "starting_structure": "a calculated one from the Alexandria database"}, "ground_state": {"method": "r²SCAN", "program": "our DFT code", "energy_above_hull_meV_per_atom": 7, "magnetic_order": "ferromagnetic", "kind_of_order_is_decided_in_this_method": false}, "notes_on_the_results": {"notes": ["Part of Y 4d lies far down, among the s bands, which pull its lower mark down to −11.3 eV, and can pull its centre too, which comes out at −3.71 eV, so neither is given as a value.", "Part of Np 6d lies far down, among the s bands, which pull its lower mark down to −12.9 eV, and can pull its centre too, which comes out at −4.33 eV, so neither is given as a value.", "Energies are from the valence-band top, and states are counted down to −12 eV, or −17 for Y 4d, Np 6d and Se 4p. A shell may have gaps between its marks, so its centre is a mean and needn't be a level. Weight in a distant band can pull a mark far out, and the centre too.", "The remaining notes are on the crystal's structure and ground state.", "The magnetic order is undecided, since the lowest states are too close to rank with confidence.", "The gap depends on the order: in r²SCAN and on the same k-points, another state, with opposed spins and no net moment, has a gap that is 0.11 eV wider.", "The magnetic order is in doubt, since the runs that ranked the orders may have filled the orbitals differently."]}, "run_times": {"this_property": ["Our DFT code, r²SCAN single point with density of states (12 atoms, 100 k-points, 900-point k-mesh for the density of states, spin-polarised): 1.8 min on 16 vCPUs (Intel Xeon)."]}}